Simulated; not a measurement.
{"formula": "MnHf(AsO4)2", "space_group": "I-4m2", "property": "electronic permittivity and Born charges", "method": {"name": "HSE06 perturbation theory, with the ions held, on the structure from r²SCAN+U (U = 1.7 eV on Mn), in its magnetic order and averaged over that order's domains", "program": "dft", "known_error": "In our tests of HSE06 on 15 magnetic insulators, beside four in which it gave no value or didn't finish, the electronic permittivity was typically 6% from the measured one, and no crystal's mean error was much over 10%, except in two compounds of Eu, whose values were 20 and 51% too high."}, "notes": ["The indices and the reflectance, at normal incidence, hold well below the gap and above the vibrations, and the polarisability is by Clausius and Mossotti's relation. A single permittivity is a mean over directions, and the single index and the reflectance follow from the mean electronic permittivity. The principal indices are listed lowest first, and the birefringence is their spread.", "Tensors have x along a and y in the plane of a and b, and a Born tensor is that of the atom at its site's listed position, with a row for each direction of the field. An element's sites are numbered in the structure's order.", "The structure's stability wasn't tested in HSE06.", "The values leave out spin–orbit coupling.", "The remaining notes are on the crystal's structure and ground state.", "In our tests on oxides of divalent Mn or Ni, the gap in r²SCAN with a U was mostly too narrow, by up to 1.8 eV.", "r²SCAN+U can choose the wrong magnetic order, or give one to a crystal that really has none."], "caution": "Some of these results are doubtful; see the notes after them.", "values": {"electronic_permittivity": 3.59, "refractive_index": 1.89, "principal_refractive_indices": [1.849, 1.849, 1.982], "birefringence": 0.133, "reflectance_below_the_gap": 0.095, "electronic_polarisability_Å3_per_formula_unit": 15.5, "electronic_permittivity_tensor": [[3.42, 0, 0], [0, 3.42, 0], [0, 0, 3.93]], "born_charges_e": [{"site": "Mn", "mean": 2.68, "tensor": [[2.71, 0, 0], [0, 2.71, 0], [0, 0, 2.62]]}, {"site": "Hf", "mean": 5.35, "tensor": [[5.18, 0, 0], [0, 5.18, 0], [0, 0, 5.67]]}, {"site": "As1", "mean": 4.05, "tensor": [[4.01, 0, 0], [0, 4.01, 0], [0, 0, 4.14]]}, {"site": "As2", "mean": 3.42, "tensor": [[2.89, 0, 0], [0, 2.89, 0], [0, 0, 4.48]]}, {"site": "O1", "mean": -2.07, "tensor": [[-3.18, 0, -0.77], [0, -1.14, 0], [-0.71, 0, -1.88]]}, {"site": "O2", "mean": -1.81, "tensor": [[-2.02, 0, -0.25], [0, -1.06, 0], [-0.06, 0, -2.35]]}]}, "structure": {"cell": {"a": 6.764, "c": 6.135}, "sites": [["Mn", "2a", 0, 0, 0], ["Hf", "2c", 0, 0.5, 0.25], ["As", "2b", 0, 0, 0.5], ["As", "2d", 0, 0.5, 0.75], ["O", "8i", 0.192, 0, 0.6741], ["O", "8i", 0.3174, 0, 0.0615]], "relaxed_in": "r²SCAN+U (U = 1.7 eV on Mn)", "starting_structure": "a calculated one from the Alexandria database"}, "ground_state": {"method": "r²SCAN+U", "program": "dft", "energy_above_hull_meV_per_atom": 6, "magnetic_order": "antiferromagnetic"}, "notes_on_the_results": {"notes": ["Those differ slightly, which adds to the error of any difference between the runs, and can by itself fail a check.", "The field's k-mesh was a little too coarse. So HSE06's response is corrected by half of the change that PBEsol+U shows from that mesh to a converged one, since HSE06's electronic permittivity changed by about that share in our tests. Uncorrected, the mean electronic permittivity is 3.57."]}, "run_times": {"this_property": ["HSE06 single point (24 atoms, 16 k-points, spin-polarised): 50 s on 16 vCPUs (Intel Xeon).", "HSE06 DFPT permittivity and Born charges with their ground state (24 atoms, 16 k-points, spin-polarised): 34 min on 32 vCPUs (Intel Xeon).", "PBEsol+U single point (24 atoms, 32 k-points, spin-polarised): 25 s on 4 vCPUs (AMD EPYC).", "PBEsol+U single point (24 atoms, 144 k-points, spin-polarised): 13 s on 16 vCPUs (AMD EPYC).", "PBEsol+U single point with band energies, 2 runs (24 atoms, 144 k-points, spin-polarised): 43 s (bands at 15 k-points) and 97 s (bands at 57 k-points) on 16 vCPUs (Intel Xeon).", "PBEsol+U DFPT permittivity and Born charges with their ground state (24 atoms, 16 k-points, spin-polarised): 3.5 min on 16 vCPUs (Intel Xeon).", "PBEsol+U DFPT permittivity and Born charges with their ground state (24 atoms, 48 k-points, further k-points of its own for the field's response, spin-polarised): 83 s on 16 vCPUs (Intel Xeon).", "Together these used 20 vCPU-hours."]}}